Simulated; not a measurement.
{"formula": "Sr2Pd3Si5", "space_group": "Ibam", "property": "relaxed structure and formation energy", "method": {"name": "r²SCAN", "program": "dft", "known_error": "On alloys and other crystals with few anions or none in our tests, it missed measured formation enthalpies by 0.05 eV per atom and volumes by 1.5% on average. Its competing phases and elements may have used any of our builds. Put on one zero, their energies agreed within 0.13 meV per atom in nine of ten, but about one magnetic run in fifty ended in another state."}, "notes": ["A learned potential took the relaxation's first steps, and DFT finished it. No distortion of lower symmetry was looked for, except any that an order of spins or orbitals brings, so the crystal may be unstable against one.", "The hull is built from a list of measured and predicted phases of these elements, in the same method. Most of those were relaxed by a learned potential and then loosely by DFT, which in a few left the potential's cell as it was.", "In our tests the cohesive energies of 22 transition metals missed by 0.4 eV per atom on average, and a compound carries its elements' errors in proportion.", "The states at the Fermi level are averaged over about 0.1 eV.", "A label such as Pd1 counts that element's sites, in the structure's order.", "The formation energy is relative to fcc Sr (ferromagnetic in r²SCAN, unlike the real metal; the moments lower that metal by about 8 meV per Sr atom), fcc Pd (ferromagnetic in r²SCAN, unlike the real metal; the moments lower that metal by about 10 meV per Pd atom) and diamond Si.", "Our list of phases has no other structure of this formula, so none was compared."], "values": {"formation_energy_eV_per_atom": -0.656, "energy_above_hull_meV_per_atom": 0, "cohesive_energy_eV_per_atom": 4.58, "band_gap_eV": 0.0, "states_at_fermi_level_per_eV_per_atom": 0.32, "unenhanced_sommerfeld_coefficient_mJ_per_K2_per_mol_of_atoms": 0.77, "density_g_per_cm3": 5.77, "volume_Å3_per_atom": 18.26, "magnetic_order": "none", "dimensions_of_bonding": 3, "is_polar": false, "nearest_neighbours_Å": {"Pd–Si": 2.48, "Si–Si": 2.49, "Sr–Si": 3.18}, "neighbours": {"Sr": "10 Si at 3.18 to 3.32 Å and 6 Pd at 3.24 to 3.43 Å", "Pd1": "6 Si (4 at 2.51 and 2 at 2.77 Å), 2 Pd at 2.97 Å and 4 Sr at 3.43 Å", "Pd2": "5 Si (4 at 2.48 and 1 at 2.51 Å) and 4 Sr (2 at 3.24, 1 at 3.25 and 1 at 3.42 Å)", "Si1": "4 Pd at 2.48 Å, 2 Si at 2.97 Å and 4 Sr at 3.23 Å", "Si2": "3 Pd (2 at 2.48 and 1 at 2.77 Å), 2 Si at 2.49 Å and 4 Sr (2 at 3.30 and 2 at 3.32 Å) [3 more Si at 2.97 to 3.26 Å]", "Si3": "2 Si at 2.49 Å, 3 Pd at 2.51 Å and 4 Sr (1 at 3.18, 2 at 3.22 and 1 at 3.24 Å)"}, "lowest_mixture_of_other_formulas": [{"formula": "SrPd2Si2", "space_group": "I4/mmm", "share_of_atoms": 0.667, "formation_energy_eV_per_atom": -0.763, "structure_is_from": "the Materials Project"}, {"formula": "Sr2PdSi3", "space_group": "Fmmm", "share_of_atoms": 0.2, "formation_energy_eV_per_atom": -0.701, "structure_is_from": "Alexandria"}, {"formula": "Si", "share_of_atoms": 0.133}], "energy_above_that_mixture_meV_per_atom": -8}, "structure": {"cell": {"a": 10.188, "b": 12.058, "c": 5.945}, "sites": [["Sr", "8j", 0.2369, 0.3722, 0], ["Pd", "4a", 0, 0, 0.25], ["Pd", "8j", 0.1116, 0.6353, 0], ["Si", "4b", 0.5, 0, 0.25], ["Si", "8g", 0, 0.2294, 0.25], ["Si", "8j", 0.1428, 0.1159, 0]], "relaxed_in": "r²SCAN", "before_relaxation": {"source": "a calculated one from the Alexandria database", "space_group": "Ibam", "cell": {"a": 10.214, "b": 12.154, "c": 5.975}, "sites": [["Sr", "8j", 0.2367, 0.3717, 0], ["Pd", "4a", 0, 0, 0.25], ["Pd", "8j", 0.1109, 0.6357, 0], ["Si", "4b", 0.5, 0, 0.25], ["Si", "8g", 0, 0.228, 0.25], ["Si", "8j", 0.1444, 0.1155, 0]]}}, "notes_on_the_results": {"notes": ["The relaxed crystal is itself among the listed phases, one from Alexandria.", "No lower state came from starting with parallel spins."]}, "run_times": {"relaxation_and_ground_state": ["The learned potential PET-MAD, first guess at the structure, which DFT may not use (20 atoms): 15 s on 4 vCPUs (AMD EPYC).", "r²SCAN single point, 5 runs (20 atoms): from 16 s (96 k-points, light settings) to 75 s (96 k-points, spin-polarised, light settings) on 4 vCPUs, summing to 2.8 min.", "r²SCAN relaxation (20 atoms, 135 k-points, 6 steps): 31 s on 4 vCPUs (Intel Xeon 6975P-C).", "r²SCAN relaxation (20 atoms, 288 k-points, 4 steps): 4 s on one H100 GPU.", "r²SCAN single point with band energies (20 atoms, 144 k-points, bands at 122 k-points): 3 s on one H100 GPU.", "Together these used 14 vCPU-minutes and 7 s of an H100."]}}